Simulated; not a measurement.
{"formula": "BaUTe4", "space_group": "C2/m", "property": "lattice thermal conductivity", "of": {"temperature_K": 600}, "method": {"name": "the phonons' Boltzmann equation with three-phonon, four-phonon and isotope scattering but none by electrons or spins, and wave-like tunnelling between branches, on forces from r²SCAN+rVV10", "program": "The DFT code, phono3py 4.13 and FourPhonon 1.3, with our own scripts for the force constants", "known_error": "In our test on six metals, against the lattice's part in published calculations that have the electrons' scattering, three came within 15% and three were about 2 to 4 times too high, and four carbides and nitrides that we checked for their high values were 4 to 9 times too high."}, "notes": ["The crystal is taken as perfectly ordered, and any mixing of its elements on one kind of site, as in a solid solution, would usually lower the conductivity, and greatly if their masses differ widely.", "The conductivity is a mean over directions, for the perfect lattice as it is at 0 K, whether or not that survives to this temperature.", "The force constants were fitted to the forces in 118 randomly displaced supercells, without the long-range forces of Born charges, which need a gap.", "The forces are those of the ferromagnetic state that was calculated, at 0 K. Heat that the spins carry is left out, and so is their scattering of phonons. That scattering would lower the lattice's part, above all where the spins are disordered.", "The strongest bonds set the cubic forces' share, which says little of a loosely held atom.", "The carriers' medians are weighted by the heat that each mode carries, and that of the free path needn't be the product of the other two. These medians follow whichever modes still carry the heat, so more scattering can raise them.", "Branches are counted from the lowest at each wavevector.", "The phonons' mesh has 770 wavevectors, and a listed mode's share of the heat is that of all its equivalent wavevectors together. The modes nearest Γ also stand for the longer waves that the mesh misses, so their shares, and those of the lowest frequencies, depend on the mesh. The four-phonon rates are sampled at random, so the lifetime and share of a mode that is scattered mostly that way can be far off.", "Tunnelling between branches is in the conductivity, and is left out of the shares of the heat and of the medians.", "An element's sites are numbered in the order in which the structure lists them.", "The heat capacity and the diffusivity too are the vibrations' alone.", "The supercells' electrons are smeared by 0.2 eV, which weakens any anomaly that comes from the Fermi surface.", "Wavevectors q are in the reciprocal axes of the conventional cell.", "The vibrations are calculated without spin–orbit coupling, which can shift them with such heavy atoms.", "The remaining notes are on the crystal's structure and ground state.", "A partly filled 5f shell has several states in r²SCAN, and a calculation can end in one that is up to 0.1 eV per atom above the lowest, with another gap and another ranking of the magnetic orders. In our tests, r²SCAN's volumes for metals with moments on uranium ran from 4% too small to 7% too large.", "DFT can miss strong correlation in the 5f bands of uranium, so the real states at the Fermi level may be quite different.", "r²SCAN+rVV10 can give a metal moments that are too large, or that the real one lacks, and can choose the wrong order."], "caution": "Some of these results are doubtful; see the notes after them.", "values": {"conductivity_W_per_m_K": 0.66, "conductivity_by_axis_W_per_m_K": {"a": 0.48, "b": 0.86, "c": 0.51}, "principal_conductivities_W_per_m_K": [0.46, 0.66, 0.86], "isotopically_pure_conductivity_W_per_m_K": 0.66, "conductivity_in_100_nm_grains_W_per_m_K": 0.58, "conductivity_by_axis_within_one_100_nm_grain_W_per_m_K": {"a": 0.41, "b": 0.8, "c": 0.44}, "frequency_below_which_heat_is_carried_in_100_nm_grains_cm-1": {"50%": 37, "90%": 90}, "percent_of_heat_by_the_lowest_three_branches_in_100_nm_grains": 63, "lattice_thermal_diffusivity_mm2_per_s": 0.55, "isochoric_heat_capacity_MJ_per_m3_K": 1.19, "heat_carriers": {"median_free_path_nm": 6.5, "median_speed_km_per_s": 1.5, "median_lifetime_ps": 4.3, "percent_of_heat_capacity_that_carries_half_the_heat": 1.7}, "frequency_below_which_heat_is_carried_cm-1": {"50%": 33, "90%": 87}, "percent_of_heat_by_frequency_cm-1": {"0 to 20": 28, "20 to 40": 34, "40 to 60": 18, "60 to 80": 9, "80 to 100": 7, "100 to 120": 4, "over 120": 1}, "percent_of_heat_by_branch": {"1": 23, "2": 22, "3": 22, "4": 4, "5": 3, "6": 2, "7 to 36": 23}, "modes_that_carry_the_most_heat": [{"branch": 3, "at": "q = (0, 0, 1/7)", "equivalent_wavevectors": 2, "frequency_cm-1": 17, "speed_km_per_s": 3.0, "lifetime_ps": 33, "percent_of_heat": 2.9}, {"branch": 2, "at": "q = (1/5, 0, 0)", "equivalent_wavevectors": 2, "frequency_cm-1": 8, "speed_km_per_s": 1.6, "lifetime_ps": 92, "percent_of_heat": 2.5}, {"branch": 1, "at": "q = (1/5, 0, 0)", "equivalent_wavevectors": 2, "frequency_cm-1": 8, "speed_km_per_s": 1.6, "lifetime_ps": 91, "percent_of_heat": 2.3}, {"branch": 1, "at": "q = (0, 1/11, 0)", "equivalent_wavevectors": 2, "frequency_cm-1": 7, "speed_km_per_s": 1.5, "lifetime_ps": 71, "percent_of_heat": 1.6}, {"branch": 3, "at": "q = (1/5, 0, 0)", "equivalent_wavevectors": 2, "frequency_cm-1": 17, "speed_km_per_s": 3.1, "lifetime_ps": 13, "percent_of_heat": 1.3}, {"branch": 3, "at": "q = (1/5, 1/11, 0)", "equivalent_wavevectors": 4, "frequency_cm-1": 22, "speed_km_per_s": 3.0, "lifetime_ps": 8.1, "percent_of_heat": 1.2}, {"branch": 3, "at": "q = (1/5, 0, −1/7)", "equivalent_wavevectors": 2, "frequency_cm-1": 14, "speed_km_per_s": 2.9, "lifetime_ps": 16, "percent_of_heat": 1.2}, {"branch": 2, "at": "q = (0, 1/11, 0)", "equivalent_wavevectors": 2, "frequency_cm-1": 9, "speed_km_per_s": 1.8, "lifetime_ps": 37, "percent_of_heat": 1.1}], "heat_capacity_weighted_anharmonic_linewidth_percent_of_frequency": 4.5, "that_linewidth_without_four_phonon_scattering_percent": 2.6, "cubic_forces_at_classical_thermal_displacements_percent_of_harmonic": 28, "four_phonon_percent_of_heat_carrying_phonons_scattering": 17, "tunnelling_percent_of_conductivity": 25}, "structure": {"cell": {"a": 16.161, "b": 6.309, "c": 10.456, "beta": 128.88}, "sites": [["Ba", "4i", 0.1014, 0, 0.3057], ["U", "4i", 0.3604, 0, 0.2242], ["Te", "4i", 0.0988, 0, 0.6534], ["Te", "4i", 0.3882, 0, 0.552], ["Te", "8j", 0.1422, 0.2493, 0.0426]], "relaxed_in": "r²SCAN+rVV10", "starting_structure": "a calculated one from the Materials Project"}, "ground_state": {"method": "r²SCAN+rVV10", "program": "dft", "energy_above_hull_meV_per_atom": 0, "magnetic_order": "ferromagnetic", "kind_of_order_is_decided_in_this_method": false}, "notes_on_the_results": {"notes": ["The direction of the lowest principal value lies 21° from a.", "In r²SCAN+rVV10 the crystal has no gap, or one of under 0.1 eV. Heat that electrons carry, which is most of a good metal's, is left out, and so is their scattering of phonons. In our test, InAs, InSb and black phosphorus, whose calculated gaps are under 0.1 eV, came within 13% of their measured conductivities. Cu, TiC and θ-TaN came within 15% of the lattice's part in published calculations that have that scattering, but W was 4 times as high. Al was about 2 to 3.5 times as high as published even without it. TiN, HfN, TaC and NbC, which were checked for their high values, were 4 to 9 times as high as published lattice parts.", "The conductivity would be 21% higher without four-phonon scattering, and 1% lower in the relaxation-time approximation.", "Our own correction for the longest sound waves, which phono3py's mesh samples poorly, gives 8% of the conductivity.", "The grains' walls are taken to scatter every phonon. The conductivity in grains includes 0.16 W/(m K) of tunnelling, which was calculated again with the walls' scattering added to the modes' widths. The values by axis within one grain include tunnelling.", "Tunnelling isn't calculated again for the mean values without four-phonon scattering and with one isotope of each element, but is held at 0.16 W/(m K).", "By the fitted force constants, the lowest optical mode at Γ is 51 cm⁻¹, moving the atoms mostly along b, with 84% of its kinetic energy on Te (75% on Te3); and the lowest mode of the waves that double the cell, at q = (1, 0, 1/2), is 21 cm⁻¹, moving the atoms mostly along b, with 61% of its kinetic energy on Te (36% on Te3 and 16% on Te1) and 33% on U. Under 40 cm⁻¹ the fit can be off by tens of cm⁻¹, and can hide a weak instability. A mode can be low because its atoms are heavy, so these shares needn't show which atom is held most loosely.", "At 600 K its phonons are strongly damped. Heat then also shifts their frequencies, which is left out, and can change the value by a third or more.", "The fitted force constants give no imaginary phonon.", "Its stability wasn't tested further by a spectrum from frozen waves.", "The remaining notes are on the crystal's structure and ground state.", "The ground state's moments on uranium are the spins alone, without the orbital moments that spin–orbit coupling brings. The real moments on uranium, and their order, may be quite different, and in many such metals they vanish.", "The magnetic order is undecided, since the lowest states are too close to rank with confidence.", "Spin–orbit coupling takes the ground state's density of states at the Fermi level from 0.44 to 0.23 per eV per atom."]}, "run_times": {"this_property": ["Drawing of randomly displaced supercells: 2 s on 4 vCPUs (AMD EPYC).", "r²SCAN+rVV10 single point, 121 runs (spin-polarised): from 97 s (36 atoms, 24 k-points) to 29 min (60 atoms, 32 k-points) on 16 vCPUs (AMD EPYC), summing to 14 h.", "r²SCAN+rVV10 single point (60 atoms, 32 k-points, spin-polarised): 12 min on 32 vCPUs (AMD EPYC).", "phono3py and FourPhonon, phonon Boltzmann transport with three-phonon scattering and randomly sampled four-phonon processes, after a fit of force constants to given forces (12 atoms, 770 three-phonon q-points): 5.8 min on 16 vCPUs (AMD EPYC).", "Together these used 240 vCPU-hours."]}}